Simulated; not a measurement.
{"formula": "Ag2Ni2AsO6", "space_group": "C2/m", "property": "electric field gradients and quadrupole couplings", "method": {"name": "r²SCAN+U (U = 2.4 eV on Ni)", "program": "our DFT code", "known_error": "In our tests on 74 crystals, none a known magnet or with a U, 83 quadrupole couplings lay typically 10% from the measured ones, but small ones can be far off, and in four salts with nearly degenerate d orbitals Fe's Mössbauer splittings were mostly 1.6 to 3 times too large."}, "notes": ["The gradients are for atoms at rest. Vzz is the tensor's principal value of largest size. A coupling is the size of eQVzz/h, for the isotope's tabulated quadrupole moment Q (Stone, IAEA, INDC(NDS)-0833, 2021). A site's number counts its element's sites in the structure's order.", "The gradient at Ni is less sure than the known error says. In our repeats of gradients over 0.3 × 10²¹ V/m² that passed our other checks, our DFT code's and VASP's sizes differed by over a quarter at 17 of 48 sites of Ni and 12 of 44 of Ir, against 4% of all others.", "The gradients are those of the magnetic state, whose order, uneven filling of the orbitals or slight distortion can give a site a gradient or an asymmetry that the structure's symmetry forbids. Where it makes a site's atoms differ, the largest is given. An NQR line leaves out the hyperfine field of that order, which would split it.", "The remaining notes are on the crystal's structure and ground state.", "r²SCAN+U can choose the wrong magnetic order, or give one to a crystal that really has none."], "caution": "Some of these results are doubtful; see the notes after them.", "structure": {"cell": {"a": 5.047, "b": 8.85, "c": 5.951, "beta": 90.41}, "sites": [["Ag", "4g", 0, 0.1592, 0], ["Ni", "4h", 0, 0.3362, 0.5], ["As", "2c", 0, 0, 0.5], ["O", "4i", 0.2995, 0, 0.6684], ["O", "8j", 0.1524, 0.1544, 0.3296]], "relaxed_in": "r²SCAN+U (U = 2.4 eV on Ni)", "starting_structure": "a calculated one from the Alexandria database"}, "values": {"sites": {"Ag": {"Vzz_1e21_V_per_m2": -14.9, "asymmetry": 0.19}, "Ni": {"Vzz_1e21_V_per_m2": 1.03, "asymmetry": 0.01, "isotope": "61Ni", "quadrupole_coupling_size_MHz": 4.02, "highest_NQR_line_MHz": 2.01}, "As": {"Vzz_1e21_V_per_m2": -7.68, "asymmetry": 0.3, "Vzz_axis": "towards a neighbouring O", "isotope": "75As", "quadrupole_coupling_size_MHz": 57.7, "highest_NQR_line_MHz": 29.3}, "O1": {"Vzz_1e21_V_per_m2": 7.51, "asymmetry": 0.11, "isotope": "17O", "quadrupole_coupling_size_MHz": 4.65, "highest_NQR_line_MHz": 1.39}, "O2": {"Vzz_1e21_V_per_m2": -6.9, "asymmetry": 0.64, "isotope": "17O", "quadrupole_coupling_size_MHz": 4.27, "highest_NQR_line_MHz": 1.2}}}, "ground_state": {"method": "r²SCAN+U", "program": "our DFT code", "energy_above_hull_meV_per_atom": 30, "magnetic_order": "ferromagnetic", "kind_of_order_is_decided_in_this_method": false}, "notes_on_the_results": {"notes": ["By Löwdin's projections, As's p orbital along the axis of Vzz holds 0.68 electrons, and the two across it 0.68 each on average. These counts move charge from anions to cations, so they compare only between sites with like neighbours, and to about 0.03 electron. In our tests an imbalance of under 0.2 electron followed the gradient poorly.", "At Ag, Ni, O1 and O2, a coarser mesh of k-points may change the gradient by up to a quarter, or by 0.04 × 10²¹ V/m² where it is small.", "The remaining notes are on the crystal's structure and ground state.", "The magnetic order is undecided, since the lowest states are too close to rank with confidence.", "The electrons with a U may settle in several states, and this is the lowest that a search found in this cell.", "The ground state's Fermi level lies about 0.6 eV below a gap of about 1.3 eV, with 1 hole between them for every 11 atoms.", "The crystal comes out as a metal with its U, which suits insulators: a U favours moments, and an order of charges or orbitals that would open a gap can be missed."]}, "run_times": {"this_property": ["Our DFT code, r²SCAN+U single point with electric field gradients, 2 runs (11 atoms, spin-polarised): 48 s (700 k-points) and 1.9 min (1,620 k-points) on 16 vCPUs (AMD EPYC).", "Our DFT code, r²SCAN+U single point (11 atoms, 800 k-points, spin-polarised): 63 s on 16 vCPUs (AMD EPYC).", "Together these used 61 vCPU-minutes."]}}